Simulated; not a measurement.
{"formula": "Sr15Pd5O24", "space_group": "C2", "property": "orbital make-up of the electronic states", "method": {"name": "r²SCAN, with Löwdin's projections of the states", "program": "our DFT code", "known_error": "In our tests on 61 crystals, our DFT code and VASP agreed within 0.05 eV on a centre and 1 point on a share nine times in ten, but another choice of orbitals often changes a share by 10 to 60% of itself, and typically moves a centre by 0.1 eV, or by 0.3 for an early metal's d and 0.7 for a metal's p."}, "notes": ["Our DFT code projects the states on free atoms' orbitals, made orthogonal by Löwdin's method, and our own script averages over energy, so counts and shares are approximate.", "A shell's centre is the mean energy of the middle 80% of its filled states, over all its element's atoms, and its marks are the means around their 10% and 90% points. Its count includes its share of the bonds, so a formally empty shell has one too.", "What a shell has below the lowest energy that is counted, as in the 2s bands of N, O and F, is left out, so its count can be short.", "Energies are from the valence-band top, and states are counted down to −12 eV. A shell may have gaps between its marks, so its centre is a mean and needn't be a level. Weight in a distant band can pull a mark far out, and the centre too.", "The shares of the highest filled and the lowest empty state are means over any states that are degenerate with them. Those within 0.3 eV can differ, since a flatter band nearby can outweigh that state.", "The rest of the states lies in shells that aren't named, such as most elements' outer s, or in no orbital, as between the atoms. Most metals' empty p shells aren't projected on, so their neighbours' counts and shares take in part of that weight.", "The empty d shell of Sr is projected on for the shares, and not for the counts.", "The d shell of Sr is wide enough to take in part of the neighbours' states, so its weight in the filled states can be too high.", "The remaining notes are on the crystal's structure and ground state.", "r²SCAN can choose the wrong magnetic order, or give one to a crystal that really has none."], "caution": "The crystal's structure or ground state is in some doubt; see the notes after the results.", "structure": {"cell": {"a": 9.665, "b": 9.69, "c": 13.671, "beta": 90.2}, "sites": [["Sr", "2a", 0, 0, 0], ["Sr", "2a", 0, 0.3679, 0], ["Sr", "2b", 0, 0.0091, 0.5], ["Sr", "4c", 0.0031, 0.8697, 0.2493], ["Sr", "4c", 0.0039, 0.2392, 0.256], ["Sr", "4c", 0.1818, 0.5493, 0.3202], ["Sr", "4c", 0.1831, 0.6847, 0.5639], ["Sr", "4c", 0.1833, 0.5541, 0.8151], ["Sr", "4c", 0.186, 0.684, 0.0666], ["Pd", "2b", 0, 0.3703, 0.5], ["Pd", "4c", 0.2479, 0.3693, 0.6233], ["Pd", "4c", 0.2493, 0.8688, 0.8741], ["O", "4c", 0.0673, 0.4712, 0.6441], ["O", "4c", 0.0708, 0.4743, 0.157], ["O", "4c", 0.071, 0.7629, 0.9046], ["O", "4c", 0.0725, 0.7652, 0.4038], ["O", "4c", 0.1313, 0.2038, 0.5842], ["O", "4c", 0.1372, 0.1968, 0.0898], ["O", "4c", 0.1363, 0.0405, 0.8376], ["O", "4c", 0.1399, 0.0401, 0.3394], ["O", "4c", 0.2353, 0.4316, 0.4822], ["O", "4c", 0.2388, 0.8024, 0.7323], ["O", "4c", 0.242, 0.4352, 0.9829], ["O", "4c", 0.2469, 0.8045, 0.2341]], "relaxed_in": "r²SCAN", "starting_structure": "a calculated one from the Alexandria database"}, "values": {"filled_shells": {"Pd 4d": {"electrons_per_atom": 8.0, "centre_eV": -3.57, "lower_mark_eV": -5.2, "upper_mark_eV": -0.7}, "O 2p": {"electrons_per_atom": 5.2, "centre_eV": -2.24, "lower_mark_eV": -4.7, "upper_mark_eV": -0.8}}, "shares_within_0.3_eV_of_the_valence_band_top_percent": {"O 2p": 55, "Pd 4d": 39, "Sr 4d": 3, "the rest": 3}, "shares_within_0.3_eV_of_the_conduction_band_bottom_percent": {"Pd 4d": 59, "O 2p": 35, "Sr 4d": 3, "the rest": 4}, "shares_of_the_highest_filled_state_percent": {"O 2p": 57, "Pd 4d": 37, "Sr 4d": 2, "the rest": 3}, "shares_of_the_lowest_empty_state_percent": {"Pd 4d": 59, "O 2p": 33, "Sr 4d": 4, "the rest": 4}}, "ground_state": {"method": "r²SCAN", "program": "our DFT code", "energy_above_hull_meV_per_atom": 21, "magnetic_order": "antiferromagnetic"}, "notes_on_the_results": {"notes": ["The remaining notes are on the crystal's structure and ground state.", "Another structure of this formula, one from the Materials Project in space group C2 too but with its atoms arranged differently, lies 18 meV per atom below the crystal.", "Without a U, the gap in r²SCAN of a compound with moments on an open d shell can be several times too narrow."]}, "run_times": {"this_property": ["Our DFT code, r²SCAN single point with density of states, 2 runs (88 atoms, 3×3×3 k-mesh, 6×6×6 k-mesh for the density of states, spin-polarised): 26 to 27 min each on 16 vCPUs (AMD EPYC).", "Of these, the runs added for the analysis of the shells (methods run: r²SCAN) used 6.8 vCPU-hours.", "Of these, the runs added for the analysis of the band edges (methods run: r²SCAN) used 7.3 vCPU-hours.", "A calculation may also rest on runs that weren't added for it."]}}